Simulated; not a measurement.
{"formula": "Ti2CS", "space_group": "P6_3/mmc", "property": "the elastic constants, and the bulk, shear and Young's moduli", "method": {"name": "small strains, starting from the crystal as relaxed in r²SCAN+rVV10", "program": "our DFT code", "run_in": "r²SCAN+rVV10", "as_run": ["Our DFT code strained the relaxed crystal, in r²SCAN+rVV10."], "in_general": "The cell is strained slightly along each independent direction, its atoms are relaxed, and the elastic constants are read from the stresses, in the ground state's own method and magnetic order. The moduli are Hill's means for a dense polycrystal at 0 K. They say how a perfect crystal gives at first, and nothing of when it yields or breaks. Our DFT code, VASP or ABINIT gives the forces and stresses, and our own scripts fit the constants to them. Outside our DFT code they also relax the atoms, and they correct VASP's stress for its cutoff."}, "notes": ["Our DFT code strained the relaxed crystal, in r²SCAN+rVV10."], "structure": {"cell": {"a": 3.195, "c": 11.199}, "sites": [["Ti", "4f", "1/3", "2/3", 0.5992], ["C", "2a", 0, 0, 0], ["S", "2c", "1/3", "2/3", 0.25]], "relaxed_in": "r²SCAN+rVV10", "starting_structure": "a measured one from the Crystallography Open Database"}, "values": {"bulk_modulus_in_GPa": 193, "shear_modulus_in_GPa": 144, "Young's_modulus_in_GPa": 346}, "notes_on_the_results": {"notes": ["Elastic constants in GPa (atoms relaxed under strains of about 2%, x along a and y in the plane of a and b): C₁₁ = 358, C₁₂ = 104, C₁₃ = 108, C₃₃ = 385, C₄₄ = 169.", "A polycrystal, by Hill's mean: bulk modulus 193 GPa, shear modulus 144 GPa, Young's modulus 346 GPa, Poisson's ratio 0.20."]}, "run_times": {"this_calculation": ["Our DFT code, r²SCAN+rVV10 relaxation in a fixed cell for the elastic constants, 4 runs (8 atoms, 2,646 k-points): from 26 s (3 steps) to 2.2 min (4 steps) on 16 vCPUs, summing to 4.5 min."]}}